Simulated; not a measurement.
{"material": "Cu(111) on LaAlO₃(10−10) (rhombohedral perovskite structure)", "family": "metal films on oxides and halides", "design": {"metal": "Cu(111)", "substrate": "LaAlO3(10-10)"}, "interface": "Cu(111) on LaAlO₃(10−10) (rhombohedral perovskite structure)", "metal_structure": "fcc", "model": "A clean film on a clean face, at 0 K. It is strained to a common cell with at least six of its atoms to a layer, and never to a smaller one or a multiple of that, even where the two lattices match, so it usually meets the face at many different sites. The work of adhesion is the work to part them, or twice the metal's surface energy if that is less. The contact angle follows from it by the Young–Dupré equation.", "method": "r²SCAN+rVV10 with PAW at 450 eV, in the DFT code. The learned potential PET-MAD searched for the face's reconstruction and the film's placing, and DFT relaxed the lowest that it found, with the ceramic's lower half held and the film's outer layers rigid. There is no dipole correction. Each material's crystal and surface energy, and an insulator's band edges, were calculated once beforehand, and aren't among this design's timed runs.", "check_against_measurements": {"summary": "The work of adhesion was compared with published wetting, mostly read at second hand (Harding 1970, Ogino 1973, Li 1992, Gladkikh 2015, and others). Nearly all is of liquid drops, whose works were divided by 0.78, the median ratio of the liquids' measured tensions to the calculated surface energies. On 46 pairs, changes were 0.73 J/m² off, against 0.84 for predicting none, but changes of substrate alone were no better than predicting none, and Fe, Co and Ni on silica came out about 1 J/m² too low. So the least change is supported only for a change of metal. A single contact angle, fitted to all pairs, does better, at 0.60. Pairs that reacted in the laboratory were left out, though some are allowed here, such as Ti on MgO. The angle was not scored, and the height and the barrier are unchecked. Three pairs that were found later, on Y₂O₃ and BaTiO₃, were missed by 0.4 to 0.6 J/m², and leave those figures nearly as they are. Only 16 of the listed crystals were compared, so the rest are unchecked, as are films of Sb, Bi and compounds.", "properties": {"work of adhesion": {"bar": "missed, with an error in a change of 0.73 J/m² where at most 0.45 was allowed, and 73% of signs right where 80% were needed", "least_change_taken_as_resolved": "0.8 J/m²"}}, "failed": {"a work of adhesion's change between two substrates": "an error in a change of 0.68 J/m², against a bar of 0.45 and 0.60 for predicting no change"}}, "known_limit": "The work to part is the strained film's, while the metal's surface energy is the unstrained one. The contact angle, the cap on the work of adhesion and any interface energy therefore mix the two, and may be biased where the strain changes the film's area by over 5%, as it does in this cell. The size of that bias wasn't calculated.", "work_of_adhesion_J_per_m2": 0.96, "work_to_part_J_per_m2": 0.96, "work_to_part_before_sides_relax_J_per_m2": 1.17, "work_to_part_by_PET_MAD_J_per_m2": 0.72, "given_back_as_sides_relax_J_per_m2": {"film": 0.07, "ceramic": 0.14}, "contact_angle_degrees": 119, "metal_surface_energy_J_per_m2": 1.85, "ceramic_surface_energy_mean_of_both_faces_J_per_m2": 1.86, "first_layer_above_highest_ceramic_atom_angstrom": 1.69, "first_layer_to_nearest_ceramic_atom": {"Cu–O": {"least_angstrom": 2.09, "mean_angstrom": 2.68, "film_atoms": 12, "film_atoms_near_the_least": 4, "near_means_within_angstrom": 0.35}, "Cu–La": {"least_angstrom": 2.91, "mean_angstrom": 3.51, "film_atoms": 12, "film_atoms_near_the_least": 2, "near_means_within_angstrom": 0.35}, "Cu–Al": {"least_angstrom": 3.1, "mean_angstrom": 3.66, "film_atoms": 12, "film_atoms_near_the_least": 4, "near_means_within_angstrom": 0.35}}, "in_the_top_angstrom_of_a_cell_of_the_bare_face": "2 O and 2 La", "area_angstrom2": 70.0, "film_principal_strains": [0.063, -0.0005], "angle_as_laid_between_film_shortest_in_plane_bond_and_face_shortest_repeat_degrees": 0.0, "k_mesh": [5, 2, 1], "electron_barrier_with_HSE06_edges_eV": 1.72, "ceramic_HSE06_gap_on_its_mesh_eV": 5.29, "barrier_range_over_the_middle_atoms_eV": 0.31, "barrier_definition": "The bulk's HSE06 conduction edge, lined up on the electrostatic potential at the slab's middle atoms, less the slab's r²SCAN+rVV10 Fermi level. The range is the span of those atoms' line-ups. That span is between single sites of a thin, relaxed slab, and isn't the mean's error. In 173 test designs the innermost atoms alone moved the mean by at most about 0.25 eV.", "bulk_HSE06_and_r2SCAN_edges_seconds_on_16_CPUs": 36, "crystals": ["LaAlO₃ is indexed in R-3c, with a = 5.353 Å, c = 13.077 Å, as DFT relaxed it. It started from the Crystallography Open Database's entry 1521190, which PET-MAD relaxed first."], "structure_relaxed_by_PET_MAD": {"cell_angstrom": [[-2.028, 4.954, 0.0], [-12.102, -4.954, 0.0], [0.0, 0.0, 28.408]], "elements": ["O", "O", "O", "La", "La", "Al", "Al", "O", "O", "O", "O", "O", "O", "La", "La", "Al", "Al", "O", "O", "O", "O", "O", "O", "La", "La", "Al", "Al", "O", "O", "O", "O", "O", "O", "La", "La", "Al", "Al", "O", "O", "O", "O", "O", "O", "La", "La", "Al", "Al", "O", "O", "O", "O", "O", "O", "La", "La", "Al", "Al", "O", "O", "O", "Cu", "Cu", "Cu", "Cu", "Cu", "Cu", "Cu", "Cu", "Cu", "Cu", "Cu", "Cu", "Cu", "Cu", "Cu", "Cu", "Cu", "Cu", "Cu", "Cu", "Cu", "Cu", "Cu", "Cu", "Cu", "Cu", "Cu", "Cu", "Cu", "Cu", "Cu", "Cu", "Cu", "Cu", "Cu", "Cu", "Cu", "Cu", "Cu", "Cu", "Cu", "Cu", "Cu", "Cu", "Cu", "Cu", "Cu", "Cu"], "positions_angstrom": [[-9.143, -3.412, 5.501], [-4.887, 3.45, 5.5], [-2.165, 1.704, 6.619], [-9.204, 1.975, 6.414], [-1.154, -0.43, 6.414], [-4.099, -1.662, 6.667], [-12.167, 0.79, 6.666], [-8.427, -0.256, 6.62], [-12.676, -0.862, 6.94], [-5.618, -0.837, 6.94], [-6.52, 1.701, 7.312], [-11.534, -3.302, 7.31], [-11.018, 1.032, 8.05], [-4.028, 1.285, 8.011], [-10.05, -1.262, 8.011], [-1.026, 2.49, 7.869], [-7.066, -0.016, 7.87], [-3.108, -1.03, 8.05], [-7.554, -1.738, 8.636], [-2.582, 3.373, 8.636], [-1.46, 0.888, 8.992], [-8.498, 0.82, 8.993], [-5.961, 0.223, 9.473], [-11.146, -4.558, 9.594], [-7.12, 2.866, 9.595], [-10.082, 1.654, 9.596], [-2.006, -0.817, 9.596], [-12.173, -1.861, 9.473], [-4.518, 2.408, 10.194], [-9.612, -2.408, 10.194], [-10.578, 0.061, 10.5], [-3.474, -0.029, 10.504], [-2.966, 4.349, 11.164], [-8.01, -0.389, 11.011], [-1.963, 2.089, 11.016], [-5.051, 0.825, 11.062], [-11.105, -1.655, 11.06], [-7.144, -2.704, 11.161], [-11.635, -3.349, 11.677], [-6.626, 1.648, 11.672], [-5.54, -0.762, 11.994], [-12.565, -0.872, 11.993], [-10.04, -1.456, 12.686], [-3.061, -1.217, 12.654], [-11.118, 1.202, 12.637], [-14.12, -0.005, 12.754], [-6.044, -2.477, 12.751], [-4.153, 1.438, 12.691], [-8.588, 0.768, 13.301], [-1.549, 0.863, 13.304], [-2.481, 3.346, 13.671], [-7.501, -1.66, 13.66], [-6.74, 2.72, 14.051], [-12.059, -2.076, 14.175], [-6.027, 0.444, 14.173], [-8.98, -0.789, 14.003], [-2.927, 1.685, 14.018], [-10.962, -4.208, 14.059], [-3.769, 0.662, 15.162], [-10.247, -0.732, 15.202], [-3.291, -0.648, 16.729], [-4.324, 1.81, 16.799], [-5.884, -0.29, 17.015], [-7.332, -2.324, 16.833], [-6.862, 2.267, 16.773], [-8.274, 0.184, 16.849], [-9.848, -1.962, 16.812], [-11.338, -4.062, 16.742], [-10.841, 0.527, 16.741], [-12.436, -1.553, 17.02], [-1.707, 1.393, 16.844], [-2.79, 3.832, 16.824], [-1.887, -0.118, 18.817], [-2.882, 2.36, 18.836], [-4.378, 0.311, 18.856], [-5.902, -1.794, 18.881], [-5.392, 2.81, 18.751], [-6.936, 0.776, 18.877], [-8.434, -1.337, 18.838], [-9.912, -3.425, 18.752], [-9.464, 1.126, 18.822], [-10.94, -0.93, 18.861], [-12.434, -3.056, 18.874], [-13.503, -0.49, 18.876], [-0.448, 0.475, 20.852], [-1.462, 2.952, 20.852], [-2.972, 0.888, 20.852], [-4.482, -1.176, 20.852], [-3.986, 3.365, 20.852], [-5.496, 1.301, 20.852], [-7.006, -0.763, 20.852], [-8.516, -2.828, 20.852], [-8.02, 1.714, 20.852], [-9.53, -0.35, 20.852], [-11.04, -2.415, 20.852], [-12.054, 0.062, 20.852], [-3.137, -0.626, 22.908], [-4.151, 1.851, 22.908], [-5.661, -0.213, 22.908], [-7.171, -2.277, 22.908], [-6.675, 2.264, 22.908], [-8.185, 0.2, 22.908], [-9.695, -1.864, 22.908], [-11.205, -3.928, 22.908], [-10.709, 0.613, 22.908], [-12.219, -1.451, 22.908], [-1.627, 1.438, 22.908], [-2.641, 3.916, 22.908]]}, "structure_relaxed_by_DFT": {"cell_angstrom": [[-2.028, 4.954, 0.0], [-12.102, -4.954, 0.0], [0.0, 0.0, 28.408]], "elements": ["O", "O", "O", "La", "La", "Al", "Al", "O", "O", "O", "O", "O", "O", "La", "La", "Al", "Al", "O", "O", "O", "O", "O", "O", "La", "La", "Al", "Al", "O", "O", "O", "O", "O", "O", "La", "La", "Al", "Al", "O", "O", "O", "O", "O", "O", "La", "La", "Al", "Al", "O", "O", "O", "O", "O", "O", "La", "La", "Al", "Al", "O", "O", "O", "Cu", "Cu", "Cu", "Cu", "Cu", "Cu", "Cu", "Cu", "Cu", "Cu", "Cu", "Cu", "Cu", "Cu", "Cu", "Cu", "Cu", "Cu", "Cu", "Cu", "Cu", "Cu", "Cu", "Cu", "Cu", "Cu", "Cu", "Cu", "Cu", "Cu", "Cu", "Cu", "Cu", "Cu", "Cu", "Cu", "Cu", "Cu", "Cu", "Cu", "Cu", "Cu", "Cu", "Cu", "Cu", "Cu", "Cu", "Cu"], "positions_angstrom": [[-9.143, -3.412, 5.501], [-4.887, 3.45, 5.5], [-2.165, 1.704, 6.619], [-9.204, 1.975, 6.414], [-1.154, -0.43, 6.414], [-4.099, -1.662, 6.667], [-12.167, 0.79, 6.666], [-8.427, -0.256, 6.62], [-12.676, -0.862, 6.94], [-5.618, -0.837, 6.94], [-6.52, 1.701, 7.312], [-11.534, -3.302, 7.31], [-11.018, 1.032, 8.05], [-4.028, 1.285, 8.011], [-10.05, -1.262, 8.011], [-1.026, 2.49, 7.869], [-7.066, -0.016, 7.87], [-3.108, -1.03, 8.05], [-7.554, -1.738, 8.636], [-2.582, 3.373, 8.636], [-1.46, 0.888, 8.992], [-8.498, 0.82, 8.993], [-5.961, 0.223, 9.473], [-11.146, -4.558, 9.594], [-7.12, 2.866, 9.595], [-10.082, 1.654, 9.596], [-2.006, -0.817, 9.596], [-12.173, -1.861, 9.473], [-4.518, 2.408, 10.194], [-9.612, -2.408, 10.194], [-10.58, 0.064, 10.509], [-3.473, -0.031, 10.514], [-2.963, 4.346, 11.158], [-8.025, -0.401, 11.035], [-1.983, 2.088, 11.039], [-5.057, 0.828, 11.068], [-11.107, -1.66, 11.065], [-7.145, -2.7, 11.155], [-11.648, -3.358, 11.652], [-6.641, 1.648, 11.649], [-5.551, -0.759, 11.991], [-12.57, -0.881, 11.989], [-10.03, -1.468, 12.679], [-3.057, -1.202, 12.694], [-11.107, 1.193, 12.672], [-14.118, -0.0, 12.741], [-6.041, -2.476, 12.739], [-4.156, 1.454, 12.685], [-8.594, 0.763, 13.289], [-1.554, 0.87, 13.291], [-2.502, 3.344, 13.652], [-7.514, -1.665, 13.644], [-6.739, 2.706, 14.028], [-12.069, -2.076, 14.188], [-6.033, 0.44, 14.187], [-8.989, -0.79, 14.006], [-2.934, 1.681, 14.023], [-10.97, -4.193, 14.032], [-3.771, 0.588, 15.101], [-10.302, -0.681, 15.146], [-3.298, -0.659, 16.732], [-4.325, 1.809, 16.787], [-5.894, -0.283, 17.023], [-7.342, -2.314, 16.826], [-6.867, 2.258, 16.805], [-8.283, 0.182, 16.871], [-9.855, -1.951, 16.796], [-11.357, -4.049, 16.792], [-10.856, 0.54, 16.749], [-12.444, -1.557, 17.028], [-1.72, 1.394, 16.861], [-2.794, 3.826, 16.812], [-1.883, -0.113, 18.811], [-2.882, 2.365, 18.831], [-4.376, 0.315, 18.841], [-5.904, -1.785, 18.876], [-5.389, 2.809, 18.758], [-6.93, 0.781, 18.882], [-8.435, -1.333, 18.833], [-9.914, -3.408, 18.761], [-9.46, 1.134, 18.818], [-10.939, -0.922, 18.845], [-12.432, -3.045, 18.881], [-13.502, -0.491, 18.874], [-0.449, 0.478, 20.833], [-1.463, 2.955, 20.833], [-2.973, 0.891, 20.833], [-4.483, -1.173, 20.833], [-3.987, 3.368, 20.833], [-5.497, 1.304, 20.833], [-7.007, -0.76, 20.833], [-8.517, -2.825, 20.833], [-8.021, 1.716, 20.833], [-9.531, -0.348, 20.833], [-11.041, -2.412, 20.833], [-12.055, 0.065, 20.833], [-3.138, -0.623, 22.889], [-4.152, 1.854, 22.889], [-5.662, -0.21, 22.889], [-7.172, -2.274, 22.889], [-6.676, 2.267, 22.889], [-8.186, 0.203, 22.889], [-9.696, -1.862, 22.889], [-11.206, -3.926, 22.889], [-10.71, 0.616, 22.889], [-12.22, -1.449, 22.889], [-1.628, 1.441, 22.889], [-2.642, 3.918, 22.889]]}, "run_times": ["search of a film's placings with PET-MAD (108 atoms): 78 s on 16 vCPUs (AMD EPYC).", "r²SCAN+rVV10 relaxation of a slab, 5 runs (48 to 108 atoms): 100 to 297 s each on 16 vCPUs (AMD EPYC, Intel Xeon).", "r²SCAN+rVV10 levels of a slab (108 atoms): 80 s on 16 vCPUs (AMD EPYC)."]}